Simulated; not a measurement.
{"formula": "TlPdF4", "space_group": "C2/c", "property": "a calculation that gave no result", "of": {"calculation": "magnetocrystalline anisotropy", "settings": {"functional": "r2SCAN", "self-consistent": false}}, "method": {"name": "magnetocrystalline anisotropy, for the crystal as relaxed in r²SCAN", "program": "dft"}, "notes": ["The remaining notes are on the crystal's structure and ground state.", "r²SCAN can choose the wrong magnetic order, or give one to a crystal that really has none."], "caution": "The crystal's structure or ground state is in some doubt; see the notes after the results.", "structure": {"cell": {"a": 13.335, "b": 5.362, "c": 5.584, "beta": 110.14}, "sites": [["Tl", "4e", 0, 0.2195, 0.25], ["Pd", "4c", 0.25, 0.25, 0], ["F", "8f", 0.106, 0.3728, 0.9292], ["F", "8f", 0.1993, 0.0734, 0.6655]], "relaxed_in": "r²SCAN", "starting_structure": "a calculated one from the Alexandria database"}, "ground_state": {"method": "r²SCAN", "program": "dft", "energy_above_hull_meV_per_atom": 27, "magnetic_order": "antiferromagnetic"}, "notes_on_the_results": {"notes": ["The anisotropy is not settled, since second variation couldn't be solved, and self-consistent runs alone aren't made for an order of so low a symmetry. The finest k-mesh has 50 points, with a smearing of 0.05 eV.", "The remaining notes are on the crystal's structure and ground state.", "Without a U, the gap in r²SCAN of a compound with moments on an open d shell can be several times too narrow."]}, "run_times": {"this_calculation": ["r²SCAN single point with force-theorem magnetic anisotropy, stopped by an error (24 atoms, 50 k-points, spin-polarised): 34 s on 16 vCPUs (AMD EPYC).", "r²SCAN single point (24 atoms, 50 k-points, spin-polarised): 39 s on 16 vCPUs (Intel Xeon).", "pymatgen, Ewald sums of magnetic dipoles: 1 s on 4 vCPUs (AMD EPYC).", "Together these used 20 vCPU-minutes."]}}